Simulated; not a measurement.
{"formula": "Hf3Cu", "space_group": "P4/mmm", "property": "electric field gradients and quadrupole couplings", "method": {"name": "r²SCAN", "program": "dft", "known_error": "In our tests on 74 crystals, 83 quadrupole couplings of various elements lay typically 10% from the measured ones, and within 25% four times in five, though small ones can be far off."}, "notes": ["The gradients are for atoms at rest. Vzz is the tensor's principal value of largest size. A coupling is the size of eQVzz/h, for the isotope's tabulated quadrupole moment Q (Stone, IAEA, INDC(NDS)-0833, 2021). A site's number counts its element's sites in the structure's order.", "Spin–orbit coupling is left out, which can move the gradients at and beside Hf. In our tests it moved some heavy elements' by next to nothing, and Bi's in Bi₂Se₃ by over half."], "caution": "Some of these results are doubtful; see the notes after them.", "values": {"sites": {"Hf1": {"Vzz_1e21_V_per_m2": -7.06, "asymmetry": 0.0, "isotope": "177Hf", "quadrupole_coupling_size_MHz": 575, "highest_NQR_line_MHz": 123}, "Hf2": {"Vzz_1e21_V_per_m2": 1.97, "asymmetry": 0.0, "isotope": "177Hf", "quadrupole_coupling_size_MHz": 161, "highest_NQR_line_MHz": 34.4}, "Cu": {"Vzz_1e21_V_per_m2": -2.69, "asymmetry": 0.0, "Vzz_axis": "along c", "isotope": "63Cu", "quadrupole_coupling_size_MHz": 14.3, "highest_NQR_line_MHz": 7.16}}}, "structure": {"cell": {"a": 3.147, "c": 7.848}, "sites": [["Hf", "1a", 0, 0, 0], ["Hf", "2h", 0.5, 0.5, 0.2791], ["Cu", "1b", 0, 0, 0.5]], "relaxed_in": "r²SCAN", "starting_structure": "a calculated one from the Alexandria database"}, "ground_state": {"method": "r²SCAN", "program": "dft", "energy_above_hull_meV_per_atom": 41, "magnetic_order": "none"}, "notes_on_the_results": {"notes": ["By Löwdin's projections, Cu's d orbitals hold 9.65 electrons, and dxy + dx²−y² − (dxz + dyz)/2 − dz² is −0.01, with z along the axis of Vzz. These counts move charge from anions to cations, so they compare only between sites with like neighbours, and to about 0.03 electron. A positive imbalance makes Vzz more positive, but uneven p orbitals, which aren't counted, often outweigh it.", "At Hf1 and Hf2, a coarser mesh of k-points may change the gradient by up to a quarter, or by 0.04 × 10²¹ V/m² where it is small."]}, "run_times": {"this_property": ["r²SCAN single point with electric field gradients (4 atoms, 12,500 k-points): 18 s on 16 vCPUs (AMD EPYC).", "r²SCAN single point with electric field gradients (4 atoms, 5,054 k-points): 55 s on 4 vCPUs (Intel Xeon).", "r²SCAN single point (4 atoms, 2,700 k-points): 43 s on 4 vCPUs (Intel Xeon).", "Together these used 11 vCPU-minutes."]}}